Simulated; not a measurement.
{"formula": "Y2RuO6", "space_group": "P2_1/c", "property": "effective masses", "method": {"name": "r²SCAN without spin–orbit coupling or phonons, as the bare bands' conductivity masses, averaged over each edge's carriers at 300 K", "program": "The DFT code and BoltzTraP2 26.3.1", "known_error": "We have no test on magnets or on bands as narrow as its holes', whose masses depend strongly on the functional, and whose real carriers often hop as small polarons."}, "notes": ["A carrier's mass is the harmonic mean over directions.", "The distance to the next band is the least at one k-point, among the states within 0.1 eV of the edge.", "The moments are held in their order, which a real crystal may have lost at 300 K. Another order, even of nearly the same energy, can halve or double a heavy mass.", "The remaining notes are on the crystal's structure and ground state.", "r²SCAN can choose the wrong magnetic order, or give one to a crystal that really has none."], "caution": "Some of these results are doubtful; see the notes after them.", "structure": {"cell": {"a": 5.336, "b": 5.832, "c": 8.641, "beta": 121.14}, "sites": [["Y", "4e", 0.3015, 0.0948, 0.7595], ["Ru", "2a", 0, 0, 0], ["O", "4e", 0.083, 0.0592, 0.2358], ["O", "4e", 0.2207, 0.7245, 0.0792], ["O", "4e", 0.3561, 0.1647, 0.056]], "relaxed_in": "r²SCAN", "starting_structure": "a calculated one from the Alexandria database"}, "values": {"electron_mass_mₑ": 1.6, "electron_masses_by_direction_mₑ": {"at 3° from c": 0.95, "along b": 2.1, "at 3° from the normal to the bc plane": 3.3}, "electron_density_of_states_mass_mₑ": 1.7, "effective_density_of_conduction_states_at_300_K_per_cm3": 5.4e+19, "distance_to_the_next_conduction_band_of_its_spin_eV": 0.56, "hole_mass_mₑ": 8.8, "hole_masses_by_direction_mₑ": {"along b": 5.0, "at 17° from [10−1]": 9.7, "at 13° from [101]": 26}, "hole_density_of_states_mass_mₑ": 13, "effective_density_of_valence_states_at_300_K_per_cm3": 1.1e+21, "distance_to_the_next_valence_band_of_its_spin_eV": 0.0}, "ground_state": {"method": "r²SCAN", "program": "dft", "energy_above_hull_meV_per_atom": 85, "magnetic_order": "antiferromagnetic"}, "notes_on_the_results": {"notes": ["Two bands of one spin meet at the valence top.", "The gap of these bands, 0.12 eV, is well under HSE06's, 1.25, but HSE06 can overstate the gaps of such compounds, so either may be the nearer.", "The real crystal may be a metal, without these band edges.", "The magnetic cell is twice as large as the crystal's primitive cell. That folds the bands, so the next band can be the same one, brought from another wavevector.", "The remaining notes are on the crystal's structure and ground state.", "Without a U, the gap in r²SCAN of a compound with moments on an open d shell can be several times too narrow.", "The ground state leaves out spin–orbit coupling, which is strong on Ru, and can change or remove the moments, and with them the order and any gap."]}, "run_times": {"this_property": ["r²SCAN single point with band energies, 5 runs (36 atoms, 200 k-points, spin-polarised): from 41 s (bands at 39 k-points) to 2.6 min (bands at 320 k-points) on 16 vCPUs (AMD EPYC), summing to 9.2 min.", "BoltzTraP2, band interpolation and Boltzmann transport (36 atoms, 12 bands, 524 irreducible k-points): 4 s on 4 vCPUs (AMD EPYC).", "Together these used 2.5 vCPU-hours."]}}